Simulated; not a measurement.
{"formula": "Sr2CuO2Cl2", "space_group": "I4/mmm", "property": "the electronic and static permittivities, Born charges and optical vibrations at Γ", "method": {"name": "the dielectric response, starting from the crystal as relaxed in PBE0", "program": "our DFT code", "run_in": "PBE0", "as_run": ["Our DFT code calculated the response to a field and the vibrations at Γ by perturbation theory in PBE0, for the relaxed crystal, in its magnetic order and averaged over that order's domains. The force constants come from a coarser k-mesh than usual, on which soft polar vibrations come out too soft."], "by_quantity": ["birefringence: PBE0, of the electrons alone, at long wavelengths; in size", "refractive index: PBE0, of the electrons alone, at long wavelengths"], "in_general": "Perturbation theory gives the electronic permittivity and, except in most magnets, the Born charges. Where it can't take the ground state's functional, another stands in. Harmonic vibrations give the ions' part. Against measurements, r²SCAN's electronic permittivity was typically 5% off (HSE06's 2%), at worst 31% high or 66% low, and the top frequency 3%. Across 120 crystals, r²SCAN's static permittivity was typically 4% off below 20, and 21% above. Our DFT code gives the electrons' response and force constants. A repeat uses VASP. Our own scripts take slopes where runs give only forces or Berry phases, impose symmetry and sum rules, find the modes, and apply Gonze and Lee's formulas."}, "caution": "Some of these results are doubtful; see the notes after them.", "structure": {"cell": {"a": 3.962, "c": 15.946}, "sites": [["Sr", "4e", 0, 0, 0.395], ["Cu", "2a", 0, 0, 0], ["O", "4c", 0, 0.5, 0], ["Cl", "4e", 0, 0, 0.1804]], "relaxed_in": "PBE0", "starting_structure": "a measured one from the Crystallography Open Database"}, "values": {"electronic_permittivity": 3.68, "static_permittivity": 9.9, "refractive_index": 1.918, "birefringence": 0.139, "lowest_optical_vibration_at_Γ_in_cm⁻¹": 93, "highest_vibration_at_Γ_without_the_longitudinal_shift_in_cm⁻¹": 516, "highest_vibration_at_Γ_with_the_longitudinal_shift_in_cm⁻¹": 572}, "notes_on_the_results": {"notes": ["Our DFT code calculated the response to a field and the vibrations at Γ by perturbation theory in PBE0, for the relaxed crystal, in its magnetic order and averaged over that order's domains. The force constants come from a coarser k-mesh than usual, on which soft polar vibrations come out too soft.", "Electronic permittivity ε∞, with the ions held: 3.85 in the plane of a and b and 3.33 along c, with a mean of 3.68. Well below the gap and above the vibrations, the mean gives a refractive index of 1.918, and the birefringence is 0.139, with the lower index for a field along c.", "Born charges in e, as means over directions: Sr +2.46, Cu +2.05 (principal values +1.14, +2.50 and +2.50), O −2.19 (principal values −2.98, −1.98 and −1.63), Cl −1.29.", "Static permittivity, with the ions free and the cell held: 9.69 in the plane of a and b and 10.4 along c, with a mean of 9.93. Of the 6.25 that the ions add to the mean, 2.04 comes from the vibration at 130 cm⁻¹ (kinetic energy 66% Cl and 33% Sr), 1.80 from that at 168 cm⁻¹ (47% Sr, 33% Cu and 11% Cl) and 1.11 from that at 336 cm⁻¹ (82% O and 17% Cu). The polar vibrations' mean frequency, weighted by what each adds and taken over inverse squares, is 165 cm⁻¹.", "Optical vibrations at Γ, without the longitudinal shift, in cm⁻¹: 93 (×2), 130*, 134* (×2), 149*, 153, 167 (×2), 168* (×2), 223, 242, 336* (×2), 376*, 516* (×2). Those marked * are infrared-active. The lowest one's kinetic energy is 80% Sr and 20% Cl, and the highest one's 92% O. With the field that a long polar wave brings, the highest frequency in any direction is 572 cm⁻¹, and that vibration's kinetic energy is 86% O and 12% Cu."]}, "run_times": {"this_calculation": ["Our DFT code, PBE0 DFPT Γ-point phonons with their ground state (14 atoms, 3×3×3 k-mesh, spin-polarised): 14 min on 32 vCPUs (AMD EPYC).", "Our DFT code, PBE0 single point (14 atoms, 36 k-points, spin-polarised): 20 s on 16 vCPUs (AMD EPYC).", "Our DFT code, PBE0 DFPT permittivity and Born charges with their ground state (14 atoms, 36 k-points, spin-polarised): 5.6 min on 32 vCPUs (AMD EPYC).", "Together these used 10 vCPU-hours."]}}